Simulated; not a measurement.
{"formula": "CaLaCrMoO6", "space_group": "Pc", "property": "infrared spectrum", "method": {"name": "r²SCAN+U (U = 1 eV on Cr and 2.7 eV on Mo), from the harmonic vibrations at Γ and the Born charges, with those charges from Berry phases, and with the electronic permittivity in HSE06", "program": "dft", "known_error": "In our tests of r²SCAN on 200 measured infrared and Raman lines of 41 crystals, half of the frequencies were within 1.6% and nine in ten within 7%, soft ones worst, but no intensity was compared with a measurement; none of those tests was on a magnet."}, "notes": ["In our tests HSE06's electronic permittivity was 5% below the measured one in MnO, and 7 to 25% below PBEsol+U's in four oxides.", "By symmetry, the optical modes are 28A′ + 29A″, seen in both Raman and infrared spectra.", "Only a few kinds of bond are examined in naming a mode's motion, so it may also stretch others.", "The lines are at their harmonic, transverse frequencies. Stability away from Γ wasn't calculated. Intensities are areas, averaged over directions and for a mole of the formula as it's written. A relative one has the largest as 100. Brackets give the direction of the field that is absorbed. Only the main shares of the kinetic energy are given.", "The remaining notes are on the crystal's structure and ground state.", "The gap in r²SCAN+U may be too narrow, but a U on Mo or W can also open a gap in a crystal that is really a metal.", "r²SCAN+U can choose the wrong magnetic order, or give one to a crystal that really has none."], "structure": {"cell": {"a": 5.518, "b": 5.595, "c": 9.573, "beta": 125.93}, "sites": [["Ca", "2a", 0, 0.2031, 0], ["La", "2a", 0.4812, 0.286, 0.5042], ["Cr", "2a", 0.7375, 0.2502, 0.2511], ["Mo", "2a", 0.2393, 0.2497, 0.7524], ["O", "2a", 0.0643, 0.0364, 0.2905], ["O", "2a", 0.402, 0.4585, 0.2086], ["O", "2a", 0.4889, 0.0307, 0.7067], ["O", "2a", 0.5761, 0.2661, 1.0029], ["O", "2a", 0.9111, 0.2274, 0.4996], ["O", "2a", 0.9853, 0.4639, 0.7997]], "relaxed_in": "r²SCAN+U (U = 1 eV on Cr and 2.7 eV on Mo)", "starting_structure": "a calculated one from the Materials Project"}, "values": {"infrared_active_lines": 57, "strongest_line_cm-1": 556, "its_intensity_km_per_mol": 1514, "total_intensity_km_per_mol": 11567, "highest_polar_longitudinal_frequency_cm-1": 758, "lines": [{"frequency_cm-1": 97, "symmetry": "A″ (∥ b)", "relative_intensity": 0, "raman_active": true, "kinetic_energy": "La 58%"}, {"frequency_cm-1": 99, "symmetry": "A′ (⊥ b)", "relative_intensity": 0, "raman_active": true, "kinetic_energy": "La 86%"}, {"frequency_cm-1": 108, "symmetry": "A″ (∥ b)", "relative_intensity": 0, "raman_active": true, "kinetic_energy": "La 84%"}, {"frequency_cm-1": 139, "symmetry": "A′ (⊥ b)", "relative_intensity": 0, "raman_active": true, "kinetic_energy": "O 56%, La 21%, Ca 17%"}, {"frequency_cm-1": 143, "symmetry": "A′ (⊥ b)", "relative_intensity": 9, "raman_active": true, "kinetic_energy": "Mo 35%, O 24%, Ca 23%"}, {"frequency_cm-1": 150, "symmetry": "A″ (∥ b)", "relative_intensity": 2, "raman_active": true, "kinetic_energy": "Mo 29%, La 23%, Ca 22%"}, {"frequency_cm-1": 153, "symmetry": "A′ (⊥ b)", "relative_intensity": 8, "raman_active": true, "kinetic_energy": "La 60%"}, {"frequency_cm-1": 157, "symmetry": "A″ (∥ b)", "relative_intensity": 15, "raman_active": true, "kinetic_energy": "La 59%"}, {"frequency_cm-1": 170, "symmetry": "A′ (⊥ b)", "relative_intensity": 21, "raman_active": true, "kinetic_energy": "La 34%, O 31%, Ca 17%"}, {"frequency_cm-1": 170, "symmetry": "A″ (∥ b)", "relative_intensity": 0, "raman_active": true, "kinetic_energy": "O 85%"}, {"frequency_cm-1": 175, "symmetry": "A′ (⊥ b)", "relative_intensity": 10, "raman_active": true, "kinetic_energy": "Ca 69%, O 19%"}, {"frequency_cm-1": 179, "symmetry": "A″ (∥ b)", "relative_intensity": 0, "raman_active": true, "kinetic_energy": "Ca 49%, Cr 22%, O 19%"}, {"frequency_cm-1": 182, "symmetry": "A′ (⊥ b)", "relative_intensity": 5, "raman_active": true, "kinetic_energy": "Ca 47%, Mo 21%, Cr 16%"}, {"frequency_cm-1": 192, "symmetry": "A″ (∥ b)", "relative_intensity": 0, "raman_active": true, "kinetic_energy": "O 89%"}, {"frequency_cm-1": 198, "symmetry": "A″ (∥ b)", "relative_intensity": 0, "raman_active": true, "kinetic_energy": "Mo 75%"}, {"frequency_cm-1": 200, "symmetry": "A″ (∥ b)", "relative_intensity": 2, "raman_active": true, "kinetic_energy": "Ca 60%, O 25%"}, {"frequency_cm-1": 218, "symmetry": "A″ (∥ b)", "relative_intensity": 16, "raman_active": true, "kinetic_energy": "Ca 76%, O 15%"}, {"frequency_cm-1": 227, "symmetry": "A′ (⊥ b)", "relative_intensity": 6, "raman_active": true, "kinetic_energy": "Ca 62%, O 30%"}, {"frequency_cm-1": 257, "symmetry": "A″ (∥ b)", "relative_intensity": 0, "raman_active": true, "kinetic_energy": "O 59%, Cr 36%"}, {"frequency_cm-1": 265, "symmetry": "A′ (⊥ b)", "relative_intensity": 6, "raman_active": true, "kinetic_energy": "O 81%"}, {"frequency_cm-1": 274, "symmetry": "A′ (⊥ b)", "relative_intensity": 0, "raman_active": true, "kinetic_energy": "O 78%"}, {"frequency_cm-1": 274, "symmetry": "A″ (∥ b)", "relative_intensity": 0, "raman_active": true, "kinetic_energy": "O 71%"}, {"frequency_cm-1": 277, "symmetry": "A″ (∥ b)", "relative_intensity": 27, "raman_active": true, "kinetic_energy": "O 66%, Mo 19%"}, {"frequency_cm-1": 288, "symmetry": "A′ (⊥ b)", "relative_intensity": 10, "raman_active": true, "kinetic_energy": "O 89%"}, {"frequency_cm-1": 297, "symmetry": "A′ (⊥ b)", "relative_intensity": 12, "raman_active": true, "kinetic_energy": "O 72%, Mo 20%"}, {"frequency_cm-1": 309, "symmetry": "A′ (⊥ b)", "relative_intensity": 37, "raman_active": true, "kinetic_energy": "O 59%, Mo 30%"}, {"frequency_cm-1": 315, "symmetry": "A′ (⊥ b)", "relative_intensity": 10, "raman_active": true, "kinetic_energy": "O 87%"}, {"frequency_cm-1": 316, "symmetry": "A″ (∥ b)", "relative_intensity": 8, "raman_active": true, "kinetic_energy": "O 42%, Mo 32%, Cr 19%"}, {"frequency_cm-1": 328, "symmetry": "A″ (∥ b)", "relative_intensity": 7, "raman_active": true, "kinetic_energy": "O 62%, Cr 19%"}, {"frequency_cm-1": 330, "symmetry": "A′ (⊥ b)", "relative_intensity": 8, "raman_active": true, "kinetic_energy": "Cr 36%, O 32%, Mo 30%"}, {"frequency_cm-1": 338, "symmetry": "A″ (∥ b)", "relative_intensity": 0, "raman_active": true, "kinetic_energy": "O 89%"}, {"frequency_cm-1": 338, "symmetry": "A′ (⊥ b)", "relative_intensity": 13, "raman_active": true, "kinetic_energy": "O 43%, Cr 39%, Mo 16%"}, {"frequency_cm-1": 345, "symmetry": "A″ (∥ b)", "relative_intensity": 5, "raman_active": true, "kinetic_energy": "O 79%"}, {"frequency_cm-1": 364, "symmetry": "A″ (∥ b)", "relative_intensity": 19, "raman_active": true, "kinetic_energy": "Cr 44%, O 44%"}, {"frequency_cm-1": 371, "symmetry": "A″ (∥ b)", "relative_intensity": 33, "raman_active": true, "kinetic_energy": "O 67%, Cr 28%"}, {"frequency_cm-1": 376, "symmetry": "A′ (⊥ b)", "relative_intensity": 48, "raman_active": true, "kinetic_energy": "Cr 48%, O 45%"}, {"frequency_cm-1": 385, "symmetry": "A′ (⊥ b)", "relative_intensity": 56, "raman_active": true, "kinetic_energy": "O 67%, Cr 28%"}, {"frequency_cm-1": 396, "symmetry": "A′ (⊥ b)", "relative_intensity": 6, "raman_active": true, "kinetic_energy": "O 93%"}, {"frequency_cm-1": 399, "symmetry": "A′ (⊥ b)", "relative_intensity": 46, "raman_active": true, "kinetic_energy": "O 73%, Cr 17%"}, {"frequency_cm-1": 402, "symmetry": "A″ (∥ b)", "relative_intensity": 0, "raman_active": true, "kinetic_energy": "O 98%"}, {"frequency_cm-1": 418, "symmetry": "A′ (⊥ b)", "relative_intensity": 1, "raman_active": true, "kinetic_energy": "O 94%"}, {"frequency_cm-1": 423, "symmetry": "A″ (∥ b)", "relative_intensity": 3, "raman_active": true, "kinetic_energy": "O 63%, Cr 24%"}, {"frequency_cm-1": 428, "symmetry": "A′ (⊥ b)", "relative_intensity": 2, "raman_active": true, "kinetic_energy": "O 74%, Cr 16%"}, {"frequency_cm-1": 449, "symmetry": "A″ (∥ b)", "relative_intensity": 1, "raman_active": true, "kinetic_energy": "O 94%"}, {"frequency_cm-1": 497, "symmetry": "A″ (∥ b)", "relative_intensity": 0, "raman_active": true, "kinetic_energy": "O 79%, Cr 18%", "motion": "stretches Cr–O"}, {"frequency_cm-1": 517, "symmetry": "A′ (⊥ b)", "relative_intensity": 10, "raman_active": true, "kinetic_energy": "O 93%", "motion": "stretches Mo–O and Cr–O"}, {"frequency_cm-1": 521, "symmetry": "A″ (∥ b)", "relative_intensity": 49, "raman_active": true, "kinetic_energy": "O 91%", "motion": "stretches Mo–O"}, {"frequency_cm-1": 544, "symmetry": "A″ (∥ b)", "relative_intensity": 64, "raman_active": true, "kinetic_energy": "O 89%", "motion": "stretches Cr–O and Mo–O"}, {"frequency_cm-1": 547, "symmetry": "A′ (⊥ b)", "relative_intensity": 79, "raman_active": true, "kinetic_energy": "O 92%", "motion": "stretches Mo–O and Cr–O"}, {"frequency_cm-1": 553, "symmetry": "A″ (∥ b)", "relative_intensity": 2, "raman_active": true, "kinetic_energy": "O 89%", "motion": "stretches Mo–O"}, {"frequency_cm-1": 556, "symmetry": "A′ (⊥ b)", "relative_intensity": 100, "raman_active": true, "kinetic_energy": "O 93%", "motion": "stretches Mo–O and Cr–O"}, {"frequency_cm-1": 587, "symmetry": "A′ (⊥ b)", "relative_intensity": 1, "raman_active": true, "kinetic_energy": "O 100%", "motion": "stretches Mo–O and Cr–O"}, {"frequency_cm-1": 601, "symmetry": "A″ (∥ b)", "relative_intensity": 0, "raman_active": true, "kinetic_energy": "O 100%", "motion": "stretches Mo–O and Cr–O"}, {"frequency_cm-1": 620, "symmetry": "A′ (⊥ b)", "relative_intensity": 1, "raman_active": true, "kinetic_energy": "O 100%", "motion": "stretches Mo–O and Cr–O"}, {"frequency_cm-1": 718, "symmetry": "A″ (∥ b)", "relative_intensity": 0, "raman_active": true, "kinetic_energy": "O 100%", "motion": "stretches Mo–O and Cr–O"}, {"frequency_cm-1": 721, "symmetry": "A″ (∥ b)", "relative_intensity": 0, "raman_active": true, "kinetic_energy": "O 99%", "motion": "stretches Mo–O and Cr–O"}, {"frequency_cm-1": 758, "symmetry": "A′ (⊥ b)", "relative_intensity": 0, "raman_active": true, "kinetic_energy": "O 100%", "motion": "stretches Mo–O and Cr–O"}]}, "ground_state": {"method": "r²SCAN+U", "program": "dft", "energy_above_hull_meV_per_atom": 19, "magnetic_order": "ferrimagnetic"}, "notes_on_the_results": {"notes": ["The Born charges, as means over directions and each element's atoms, are 2.51 for Ca, 4.35 for La, 3.84 for Cr, 5.17 for Mo and −2.64 for O. A line's dipole needn't follow from the mean Born charges, since their principal values run from 3.98 to 5.84 for Mo and from −4.44 to −1.52 for O."]}, "run_times": {"this_property": ["r²SCAN+U finite-difference Γ-point phonons with their ground state (20 atoms, 96 k-points, spin-polarised): 22 min on 16 vCPUs (AMD EPYC).", "r²SCAN+U single point with Berry-phase polarisation, 61 runs (20 atoms, 245 k-points, spin-polarised): 34 s to 1.7 min each on 16 vCPUs, summing to 80 min.", "HSE06 single point (20 atoms, 36 k-points, spin-polarised): 4.0 min on 16 vCPUs (AMD EPYC).", "HSE06 DFPT permittivity and Born charges with their ground state (20 atoms, 36 k-points, further k-points of its own for the field's response, spin-polarised): 8.3 min on 32 vCPUs (AMD EPYC).", "Together these used 33 vCPU-hours."]}}